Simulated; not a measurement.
{"formula": "Ca3Pt2Ag", "space_group": "Cmmm", "property": "plasma frequency and Fermi velocity", "method": {"name": "r²SCAN", "program": "The DFT code and BoltzTraP2 26.3.1", "known_error": "In our tests on 28 metals, its plasma frequencies missed the measured ones by 13% in the median and were mostly too high, most of all in the magnets Fe and FeSn, at 1.7 and 2.6 times the measured."}, "notes": ["BoltzTraP2 interpolated the bands from 288 irreducible k-points. The sums over the Fermi surface are at 300 K, without spin–orbit coupling. The plasma frequency is Drude's, unscreened. All electrons are taken to have one mean free path λ, which isn't calculated. Correlations that make electrons heavier are left out."], "structure": {"cell": {"a": 4.993, "b": 14.95, "c": 3.539}, "sites": [["Ca", "2a", 0, 0, 0], ["Ca", "4i", 0, 0.3237, 0], ["Pt", "4j", 0, 0.1596, 0.5], ["Ag", "2c", 0.5, 0, 0.5]], "relaxed_in": "r²SCAN", "starting_structure": "a calculated one from the Alexandria database"}, "values": {"plasma_frequency_eV": 4.83, "rms_fermi_velocity_1e5_m_per_s": 8.52, "resistivity_times_mean_free_path_1e-16_ohm_m2": 18.8, "lowest_plasma_frequency_eV": 4.52, "highest_plasma_frequency_eV": 5.05, "resistivity_times_mean_free_path_along_best_axis_1e-16_ohm_m2": 16.5, "resistivity_times_mean_free_path_along_worst_axis_1e-16_ohm_m2": 21.7}, "ground_state": {"method": "r²SCAN", "program": "dft", "energy_above_hull_meV_per_atom": 36, "magnetic_order": "none"}, "notes_on_the_results": {"notes": ["The plasma frequency is 5.05 eV along c, 4.91 along a and 4.52 along b, with a root mean square of 4.83. On their own k-mesh, these sums have 0.27 states per eV and atom at the Fermi level.", "The resistivity times λ is 16.5 × 10⁻¹⁶ Ω m² along c, 19.0 along a and 21.7 along b, with a harmonic mean of 18.8."]}, "run_times": {"this_property": ["r²SCAN single point with band energies (6 atoms, 336 k-points, bands at 112 k-points): 33 s on 4 vCPUs (Intel Xeon).", "r²SCAN single point with band energies, 2 runs (6 atoms, 336 k-points): 5 s (bands at 288 k-points) and 15 s (bands at 320 k-points) on 16 vCPUs.", "BoltzTraP2, band interpolation and Boltzmann transport, 2 runs (6 atoms, 5 bands): 10 s (112 irreducible k-points) and 12 s (288 irreducible k-points) on 4 vCPUs (AMD EPYC).", "Together these used 9.0 vCPU-minutes."]}}